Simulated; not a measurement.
{"fragment": "O", "formula": "O", "covered_by": "CO*, 12 in the cell, or 8.9 a nm²", "face": "Ru(10-15)", "about": "Part of a network of reactions for the thermal atomic layer deposition of Ru on itself. The slab was cut from the crystal at rev-vdW-DF2's lattice (a = 2.711, c = 4.276 Å), and is 7.2 Å thick, with its lowest 50% of atoms held. It has narrow (0001) terraces, between steps of both close-packed sorts. In rev-vdW-DF2's tests of this slab with Cl, CO and an adatom, a finer k-mesh than the energies' moved an energy of adsorption by up to 0.01 eV (0.6%), a wider cell (where the site was the same) by 0.01 eV (0.6%), and more held layers by 0.13 eV (7.0%), where the percentages are of those energies' mean size.", "method": "Plane-wave PAW DFT in our DFT code. rev-vdW-DF2 made the structures and vibrations, from starts that learned potentials proposed, and r²SCAN+rVV10, optB88-vdW and RPBE are single points on those structures. optB88-vdW is close kin to rev-vdW-DF2, so their agreement shows little. RPBE has no dispersion, so it binds large fragments too weakly, to the slab and to each other. A star marks what is adsorbed. Energies are electronic, with no zero-point energy unless they say so. PET-MAD ran with D3 dispersion. The slab is Ru80, with its lowest 40 atoms held, in a cell of 1.35 nm² by 22.5 Å, with a dipole correction. Its k-mesh is 2×2 shifted for structures and 3×3 for energies, which are extrapolated from a Gaussian smearing of 0.2 eV. Each energy had a search for lower electronic states. rev-vdW-DF2's also tested for a magnet, and the other methods have spin only where it found one. In a bond or a structure the slab's atoms are marked (s) and the layer's (l), and z is from the slab's highest atom under the layer alone. Atoms count as bonded within 1.22 times the sum of their covalent radii plus 0.1 Å, and hollows of different stacking aren't told apart. Wavenumbers are with the slab held still, so by the reduced mass the stretch of a bond to one of its atoms is too low, by up to about half where that atom is much the lighter. The layer is held still too, so the stretch of a heavy atom's bond to one of its light atoms can be several times too low. The layer's copies are spectators, and whatever the equation names is added to them. Every structure has that same count, which stay whole on the slab but are arranged anew, and its energy is taken against the layer alone, as its own search arranged it, which needn't be the lowest way. What is added can squeeze the spectators into the rest of a small cell, which can cost more than on a wide face at this coverage. Only a metal atom that is added, bare or in a complex, may bond to spectators, and not if one of its ligands is their like. Any other bond to one counts as another species, and so as another step. Whether such a layer would form, or last at a process's temperature, isn't tested here.", "the_layer_alone_in_rev-vdW-DF2": {"copies_by_their_bonds": {"C to 2 Ru": 8, "C to 1 Ru": 4}}, "known_errors": ["Against 9 binding energies of H, O and small molecules on Ru, Rh and Ir, derived from measurements, the mean absolute error was 0.33 eV (29% of the mean size) in rev-vdW-DF2, 0.49 (43%) in r²SCAN+rVV10, 0.33 (29%) in optB88-vdW and 0.29 (25%) in RPBE. In rev-vdW-DF2, all of them were too strong. RPBE's error is mostly that of NH₃ and two alkanes, which it binds too weakly or not at all. In rev-vdW-DF2, 7 differences between them of over 0.2 eV (0.61 on average) were 25% off, and 100% had the right sign. So rev-vdW-DF2 missed our pass mark (0.2 eV and 25%, with differences under 50% off and 85% right in sign). Trends between faces are barely tested. No measured case had a halogen, a precursor or a large ligand, or was on Mo or a compound.", "That check is of clean faces. Among spectators only two values were checked, water's binding among O on Ru and CO's barrier to burning among O on Rh (with 0.44 of a layer, against the measured 0.5), and the mean absolute error was 0.18 eV (20% of the mean size) in rev-vdW-DF2, 0.33 (37%) in r²SCAN+rVV10, 0.18 (21%) in optB88-vdW and 0.27 (30%) in RPBE. These are too few for a pass.", "A lower arrangement may exist. A fragment that is no step's reactant has seldom had such a start.", "Of 161 random states and tops on covered faces, a search twice as long from another seed found one lower by over 0.1 eV for 29 (18%), by 1.12 eV at most, and only a higher one for 25. It found one for 1 of the 2 that had none.", "In 14 random cases with no spin in the narrower cells, VASP's r²SCAN+rVV10 gave the saddles' heights over their two ends within 0.008 eV of this program's on average (1.0% of their mean size), and 0.04 eV at worst."], "search": "The learned potential PET-MAD relaxed 56 starts, and then 32 changes to the lowest. Another learned potential relaxed the lowest again. DFT relaxed 5 of the proposed structures.", "reaction": "H2O(g) → O* + H2(g)", "its_energy_eV": {"covered": {"rev-vdW-DF2": 0.13, "r²SCAN+rVV10": 0.09, "optB88-vdW": 0.06, "RPBE": 0.65, "range": "0.59 eV, 254% of their mean size (0.07 eV without RPBE)", "signs": "agree"}, "clean": {"rev-vdW-DF2": -0.78, "r²SCAN+rVV10": -0.83, "optB88-vdW": -0.83, "RPBE": -0.46}}, "rise_from_the_clean_face_eV": {"rev-vdW-DF2": 0.91, "r²SCAN+rVV10": 0.91, "optB88-vdW": 0.89, "RPBE": 1.11, "range": "0.22 eV, 23% of their mean size (0.02 eV without RPBE)", "signs": "agree"}, "in_rev-vdW-DF2": {"bonded": "O to 2 Ru", "bonded_on_the_clean_face": "O to 2 Ru", "bonds_to_the_slab_Å": {"O1–Ru(s)": [1.9, 1.9]}, "bader_charge_e": -0.73, "work_function_eV": {"the_layer_alone": 6.73, "with_it": 6.72}, "wavenumbers_cm-1": "179 386 610", "to_the_nearest_spectators_Å": ["O1–C(l) 3.01", "O1–C(l) 3.04", "O1–C(l) 3.07"], "structure_Å": "O1 0.00 0.00 1.27; Ru(s) 0.04 1.29 -0.12; Ru(s) 0.32 -1.27 -0.11; C(l) 2.97 0.38 0.92; C(l) -0.49 -3.00 1.14; C(l) -1.14 2.84 1.15"}, "run_times": ["a search for a fragment's layers with the learned potential PET-MAD (136 atoms): 5,752 s on 16 vCPUs (AMD EPYC).", "anneals by molecular dynamics, and relaxations with a learned potential, and not DFT (104 atoms): 30 s on one shared H100.", "relaxations with a learned potential, and not DFT, 2 runs (104 to 105 atoms): 2 to 5 s each on one shared H100.", "rev-vdW-DF2 relaxation of a slab in our DFT code, 10 runs (104 to 105 atoms): 181 to 638 s each on 16 vCPUs (AMD EPYC, Intel Xeon).", "rev-vdW-DF2 single point on a slab in our DFT code, with a search for lower electronic states, 5 runs (104 to 105 atoms): 49 to 646 s each on 16 vCPUs (AMD EPYC, Intel Xeon).", "a search for a fragment's poses with the learned potential PET-MAD (81 atoms): 63 s on 16 vCPUs (AMD EPYC).", "a search for a fragment's poses among spectators with the learned potential PET-MAD (105 atoms): 316 s on 16 vCPUs (AMD EPYC).", "r²SCAN+rVV10 single point on a slab in our DFT code, with a search for lower electronic states, 2 runs (104 to 105 atoms): 212 to 499 s each on 16 vCPUs (AMD EPYC).", "optB88-vdW single point on a slab in our DFT code, with a search for lower electronic states, 2 runs (104 to 105 atoms): 87 to 145 s each on 16 vCPUs (Intel Xeon).", "RPBE single point on a slab in our DFT code, with a search for lower electronic states, 2 runs (104 to 105 atoms): 60 to 83 s each on 16 vCPUs (AMD EPYC, Intel Xeon).", "rev-vdW-DF2 force constants of an adsorbate by finite differences in our DFT code (105 atoms): 127 s on 16 vCPUs (AMD EPYC)."]}